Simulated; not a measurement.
{"formula": "Sr3Pd2Ag2Ge4", "space_group": "Immm", "property": "orbital make-up of the electronic states", "method": {"name": "r²SCAN, with Löwdin's projections of the states", "program": "our DFT code", "known_error": "In our tests on 61 crystals, our DFT code and VASP agreed within 0.05 eV on a centre and 1 point on a share nine times in ten, but another choice of orbitals often changes a share by 10 to 60% of itself, and typically moves a centre by 0.1 eV, or by 0.3 for an early metal's d and 0.7 for a metal's p."}, "notes": ["Our DFT code projects the states on free atoms' orbitals, made orthogonal by Löwdin's method, and our own script averages over energy, so counts and shares are approximate.", "A shell's centre is the mean energy of the middle 80% of its filled states, over all its element's atoms, and its marks are the means around their 10% and 90% points. Its count includes its share of the bonds, so a formally empty shell has one too.", "Energies are from the Fermi level, and states are counted down to −12 eV, or −17 for Ge 4s and Ge 4p. A shell may have gaps between its marks, so its centre is a mean and needn't be a level. Weight in a distant band can pull a mark far out, and the centre too.", "Densities of states are of both spins, and are converged to about 5%, except beside narrow peaks and in dips. Those at the Fermi level are averaged over about 0.1 eV, so beside a steep edge they take in its tail.", "The rest of the states lies in shells that aren't named, such as most elements' outer s, or in no orbital, as between the atoms. Most metals' empty p shells aren't projected on, so their neighbours' counts and shares take in part of that weight.", "The empty d shell of Sr is projected on for the shares, and not for the counts.", "The d shell of Sr is wide enough to take in part of the neighbours' states, so its weight at the Fermi level can be too high."], "values": {"filled_shells": {"Pd 4d": {"electrons_per_atom": 9.3, "centre_eV": -3.53, "lower_mark_eV": -4.9, "upper_mark_eV": -2.0}, "Ag 4d": {"electrons_per_atom": 9.8, "centre_eV": -5.36, "lower_mark_eV": -5.7, "upper_mark_eV": -4.6}, "Ge 4s": {"electrons_per_atom": 1.6, "centre_eV": -8.74, "lower_mark_eV": -10.1, "upper_mark_eV": -3.4}, "Ge 4p": {"electrons_per_atom": 3.4, "centre_eV": -2.61, "lower_mark_eV": -5.5, "upper_mark_eV": -0.5}}, "states_at_the_fermi_level_per_eV_per_atom": 0.48, "mean_states_per_eV_per_atom_in_ranges_from_the_fermi_level": {"−1.5 to 0 eV": 0.46, "−0.3 to 0 eV": 0.42, "0 to 0.3 eV": 0.52, "0 to 1.5 eV": 0.41}, "shares_at_the_fermi_level_percent": {"Ge 4p": 43, "Sr 4d": 28, "Pd 4d": 14, "Ge 4s": 3, "Ag 4d": 2, "the rest": 10}, "states_at_the_fermi_level_per_eV_per_atom_of_its_element": {"Sr 4d": 0.49, "Pd 4d": 0.37, "Ag 4d": 0.055, "Ge 4s": 0.035, "Ge 4p": 0.57}}, "structure": {"cell": {"a": 4.467, "b": 4.508, "c": 25.143}, "sites": [["Sr", "2a", 0, 0, 0], ["Sr", "4j", 0.5, 0, 0.35], ["Pd", "4i", 0, 0, 0.2494], ["Ag", "4j", 0.5, 0, 0.0997], ["Ge", "4i", 0, 0, 0.4513], ["Ge", "4j", 0.5, 0, 0.2039]], "relaxed_in": "r²SCAN", "starting_structure": "a calculated one from the Open Quantum Materials Database"}, "ground_state": {"method": "r²SCAN", "program": "our DFT code", "energy_above_hull_meV_per_atom": 28, "magnetic_order": "none"}, "notes_on_the_results": {"notes": ["Within 1.5 eV of the Fermi level the density of states, per eV and atom and averaged over about 0.1 eV, is highest (0.64) at −1.00 eV. Within 1.5 eV of the Fermi level it is lowest (0.31) at +1.40 eV."]}, "run_times": {"this_property": ["Our DFT code, r²SCAN single point with density of states, 2 runs (11 atoms, 8×8×8 k-mesh, 15×15×15 k-mesh for the density of states): 76 to 88 s each on 16 vCPUs (AMD EPYC).", "Of these, the runs added for the analysis of the shells (methods run: r²SCAN) used 23 vCPU-minutes.", "Of these, the runs added for the analysis of the Fermi level (methods run: r²SCAN) used 20 vCPU-minutes.", "A calculation may also rest on runs that weren't added for it."]}}